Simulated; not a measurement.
{"formula": "Ag2MnSnS4", "space_group": "Pmn2_1", "property": "Bader charges", "method": {"name": "r²SCAN, with Bader's analysis of the density", "program": "our DFT code", "known_error": "In our tests on over 100 crystals, our DFT code's and VASP's mean charges of an element differed by 0.01 e in the median, and by about 0.3 e at most, in perchlorates, where our DFT code's match a calculation with all the electrons."}, "notes": ["A Bader charge is not an oxidation state: in a salt it's usually smaller, and in an alloy it also counts how the atoms share the space.", "Our own script averages the atoms' charges, and gives any maximum of the density on a bond between two like atoms of a non-metal or metalloid to those atoms.", "The values leave out spin–orbit coupling.", "The remaining notes are on the crystal's structure and ground state.", "r²SCAN can choose the wrong magnetic order, or give one to a crystal that really has none."], "caution": "The crystal's structure or ground state is in some doubt; see the notes after the results.", "values": {"mean_charges_e": {"Ag": 0.44, "Mn": 1.23, "Sn": 1.59, "S": -0.93}, "mean_basin_volumes_Å3": {"Ag": 22.4, "Mn": 14.3, "Sn": 18.6, "S": 27.8}}, "structure": {"cell": {"a": 7.896, "b": 7.143, "c": 6.694}, "sites": [["Ag", "4b", 0.253, 0.1725, 0], ["Mn", "2a", 0, 0.6576, 0.0176], ["Sn", "2a", 0, 0.3362, 0.5139], ["S", "2a", 0, 0.3465, 0.1531], ["S", "2a", 0, 0.6459, 0.6568], ["S", "4b", 0.2495, 0.8321, 0.1222]], "relaxed_in": "r²SCAN", "starting_structure": "a calculated one from the Materials Project"}, "ground_state": {"method": "r²SCAN", "program": "our DFT code", "energy_above_hull_meV_per_atom": 5, "magnetic_order": "antiferromagnetic"}, "notes_on_the_results": {"notes": ["The remaining notes are on the crystal's structure and ground state.", "The crystal lies 5 meV per atom above another structure of this formula, one built by analogy with a form of Ag₂ZnSnS₄, in space group I-4.", "Without a U, the gap in r²SCAN of a compound with moments on an open d shell can be several times too narrow."]}, "run_times": {"this_property": ["Our DFT code, r²SCAN single point with Bader charges (32 atoms, 54 k-points, spin-polarised): 1.9 min on 16 vCPUs (AMD EPYC)."]}}